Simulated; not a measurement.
{"material": "amorphous Se", "nominal_atomic_percent": {"Se": 100.0}, "how_its_cells_were_made": "A learned potential (a NEP) cooled 6 melts of about 100 atoms (starting temperature 1200 K) at 0.7 K/ps, under 0.3 GPa, and another, PET-MAD, annealed them. VASP, in r²SCAN+rVV10 without spin, then relaxed each glass's atoms and volume at 0 K. The melts were cooled under a load, which was chosen to bring six trial glasses near their measured densities. So fast a quench leaves more disorder than a real glass has, and the composition may really crystallise or unmix.", "cell": "Number 4 of 6. One cell's values scatter about the glass's.", "atoms_in_the_cell": {"Se": 100}, "structure": {"method": "A learned potential's quench, last relaxed in r²SCAN+rVV10 by our DFT code.", "cubic_cell_side_angstrom": 14.651, "positions_angstrom": {"Se": [[5.93, 13.1, 12.57], [10.49, 13.22, 10.82], [11.52, 1.73, 12.96], [7.54, 4.06, 4.08], [9.11, 9.34, 12.01], [3.08, 9.65, 9.89], [9.29, 0.71, 3.06], [11.27, 9.52, 12.9], [1.15, 0.81, 10.2], [3.99, 6.43, 7.04], [10.13, 10.5, 5.44], [3.46, 4.75, 13.69], [13.82, 11.52, 11.0], [9.86, 6.37, 7.28], [6.91, 4.19, 7.24], [9.62, 5.04, 10.87], [9.28, 5.63, 14.62], [5.56, 0.93, 2.4], [5.59, 6.64, 2.15], [0.06, 3.63, 6.18], [7.3, 14.38, 6.45], [12.7, 5.6, 2.77], [11.42, 2.65, 0.54], [5.23, 8.97, 10.6], [14.61, 11.24, 8.8], [1.8, 9.44, 11.87], [0.02, 2.47, 1.88], [6.78, 12.11, 9.29], [12.66, 1.8, 9.19], [9.65, 12.54, 12.9], [11.68, 3.59, 7.95], [9.3, 7.09, 5.11], [12.78, 13.61, 11.15], [4.45, 2.01, 11.32], [4.04, 11.99, 3.13], [12.08, 9.98, 1.75], [12.02, 1.12, 5.71], [4.99, 14.64, 5.89], [0.63, 14.49, 4.07], [1.67, 11.62, 12.86], [7.14, 0.4, 12.66], [6.13, 4.38, 2.2], [1.96, 3.23, 4.83], [7.64, 8.78, 13.76], [11.68, 9.07, 9.0], [13.94, 10.43, 0.26], [5.0, 1.88, 4.56], [0.57, 6.98, 14.42], [4.89, 2.86, 13.46], [1.36, 6.9, 10.31], [13.16, 4.52, 11.03], [6.73, 3.23, 9.39], [12.74, 3.37, 3.39], [9.05, 14.49, 14.03], [4.43, 13.44, 14.45], [2.41, 4.11, 9.08], [4.89, 6.56, 13.35], [3.49, 6.83, 3.2], [9.24, 3.4, 0.73], [13.39, 14.18, 0.76], [10.61, 12.81, 5.39], [3.04, 0.1, 11.4], [14.45, 6.73, 3.94], [7.34, 14.35, 8.78], [2.19, 10.69, 3.83], [12.28, 14.61, 7.72], [8.86, 2.89, 10.28], [1.83, 1.5, 0.18], [3.75, 7.94, 5.27], [10.23, 2.44, 6.53], [8.4, 10.25, 2.39], [13.21, 10.36, 3.76], [7.22, 14.11, 2.94], [12.93, 6.52, 14.36], [10.59, 13.44, 3.08], [1.87, 11.52, 5.99], [12.03, 7.0, 7.94], [5.69, 11.39, 4.66], [0.69, 5.23, 11.65], [1.77, 0.61, 7.97], [12.56, 10.79, 7.69], [8.12, 5.6, 12.6], [9.55, 5.24, 3.69], [0.04, 13.03, 5.79], [1.52, 4.09, 2.67], [0.15, 13.02, 2.23], [5.24, 6.67, 10.96], [12.31, 7.48, 12.29], [13.6, 2.56, 12.35], [0.85, 8.94, 1.1], [6.28, 6.45, 7.59], [13.18, 8.34, 5.03], [0.4, 0.06, 13.76], [3.38, 11.4, 14.54], [8.12, 10.08, 6.6], [6.62, 9.44, 3.7], [8.61, 10.73, 8.84], [3.34, 2.45, 7.79], [0.8, 5.27, 7.65], [7.38, 10.79, 0.34]]}}, "density": {"method": "The volume that VASP's r²SCAN+rVV10 gave after the learned potential's quench.", "known_error": "It was about 4% under the measured density in 32 chalcogenide glasses and films.", "g_per_cm3": 4.17}, "thermal_conductivity": {"method": "Calculated by the harmonic theory of Allen and Feldman, in r²SCAN+rVV10 without spin, by our plane-wave PAW DFT code. That relaxed the cell's atoms again at its volume, to 0.003 eV/Å, and found its force constants by perturbation theory, at 300 eV and Γ. They were interpolated to 4×4×4 wavevectors. The long-ranged forces of the Born charges are left out in this cell, where the filled and empty levels at that k-point, which may be a defect's, lie within 0.5 eV, and the levels there are smeared by 0.05 eV. A mode's diffusivity sums its couplings to the others by the heat flux, and we gave that sum's delta function a Gaussian's standard deviation of 0.34 meV, which is four spacings of the lower half of the modes. The modes have Bose–Einstein statistics, and the structure is frozen at every temperature. Anharmonicity, the long free paths of sound waves, any electrons' heat and a film's interfaces are left out.", "known_error": "It usually reads low, and it failed its check on changes. For about 35 chalcogenide glasses and films at room temperature, it gave a median of about 0.75 of the measured value, and 0.6 to 1.15 for eight in ten. Most bulk selenides read about 0.7, as did Ge₂Sb₂Te₅, the best-measured film, while one laboratory's films and two Te-rich glasses mostly read high. It followed the changes among bulk Ge–Ga–Se glasses, but among like tellurides it did worse than assuming none. Other temperatures are unchecked, and many such glasses soften or crystallise below 600 K.", "cautions": ["Some of these results are doubtful; see the notes after them."], "at_300_k_w_per_m_k": 0.128, "along_x_y_and_z_at_300_k_w_per_m_k": [0.121, 0.13, 0.133], "by_temperature_w_per_m_k": {"100 K": 0.119, "150 K": 0.124, "200 K": 0.126, "250 K": 0.127, "300 K": 0.128, "400 K": 0.129, "500 K": 0.129, "600 K": 0.129}, "notes_on_the_results": {"cautions": ["In this cell, some interpolated modes away from Γ are imaginary, and are left out."]}}, "run_times": ["r²SCAN+rVV10 relaxation, perturbation theory and Allen–Feldman sums in our DFT code (100 atoms): 945 s on 16 vCPUs (AMD EPYC)."]}